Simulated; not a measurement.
{"formula": "C4H2O4", "space_group": "P2_1/m", "property": "refractive index and optical absorption", "method": {"name": "r²SCAN+rVV10 by independent particles, moved to HSE06's gap, without excitons, local fields, phonons or spin–orbit coupling", "program": "dft", "known_error": "In our tests on three crystals of molecules or rare-gas atoms the refractive index was 6 to 9% too high, partly because their relaxed cells are denser than the measured ones."}, "notes": ["Local fields, which are strong in a molecule or a molecular ion, would lower the index most along its bonds, and can halve the birefringence, though they hardly changed a carbonate's.", "The onsets rest on HSE06's gap, which is too narrow in such crystals, and leave out excitons, which lower a real edge and so take back much of that error, or reverse it. In our two tests, that gap lay 0.3 and 0.4 eV above the measured edge of absorption.", "Coordinates of k are in the reciprocal axes of the conventional cell.", "The remaining notes are on the crystal's structure and ground state.", "In a crystal of molecules, the gap in r²SCAN+rVV10 was typically 35 to 45% narrower than by G₀W₀ in our tests."], "structure": {"cell": {"a": 6.055, "b": 5.09, "c": 6.069, "beta": 90.06}, "sites": [["C", "2e", 0.0788, 0.25, 0.1866], ["C", "2e", 0.1785, 0.25, 0.4112], ["C", "2e", 0.3015, 0.25, 0.095], ["C", "2e", 0.3959, 0.25, 0.3092], ["H", "2e", 0.2673, 0.25, 0.7779], ["H", "2e", 0.7149, 0.25, 0.2721], ["O", "2e", 0.1051, 0.25, 0.601], ["O", "2e", 0.3875, 0.25, 0.902], ["O", "2e", 0.5909, 0.25, 0.3922], ["O", "2e", 0.8904, 0.25, 0.1087]], "relaxed_in": "r²SCAN+rVV10", "starting_structure": "a calculated one from the Materials Project"}, "values": {"refractive_index_at_long_wavelengths": 1.86, "electronic_permittivity": 3.45, "refractive_index_at_589_nm": 1.92, "refractive_index_at_589_nm_by_polarisation": {"along b": 1.47, "at 20° from a": 2.1, "at 20° from c": 2.11}, "birefringence_at_long_wavelengths": 0.573, "birefringence_at_589_nm": 0.642, "abbe_number": 20, "onset_of_direct_absorption_at_1_per_μm_eV": 4.4, "onset_above_band_gap_eV": 0.29, "onset_of_direct_absorption_at_10_per_μm_eV": 4.69, "direct_absorption_at_589_nm_per_μm": 0, "efficiency_of_an_ideal_solar_cell_0.5_μm_thick_by_direct_absorption_percent": 0.0}, "ground_state": {"method": "r²SCAN+rVV10", "program": "dft", "energy_above_hull_meV_per_atom": 303, "magnetic_order": "none"}, "notes_on_the_results": {"notes": ["Every transition is moved up by 1.13 eV, which makes the least direct gap 4.35 eV, as in HSE06. The band gap in HSE06 is 4.11 eV, and without phonons nothing is absorbed between the two.", "The transition across r²SCAN+rVV10's least direct gap, at the zone-boundary point k = (0.5, 0, −0.5), is forbidden or nearly so: its Kane energy 2|p|²/m is under 0.01 eV. The first transition at that point whose mean Kane energy is 1 eV or more lies 0.33 eV higher.", "Some polarisation reaches 1 per μm at 4.38 eV, and at 4.89 eV all of them do, a spread of 0.51 eV. The first polarisation lies at 38° from a and the last along b, 90° apart.", "Up to 11 eV, the mean ε₂, smoothed by 0.1 eV, has peaks of 11 at 5.4 eV and 3.5 at 8.6 eV."]}, "run_times": {"this_property": ["HSE06 single point with band energies (20 atoms, 36 k-points, bands at 4 k-points): 13 s on 16 vCPUs (Intel Xeon).", "r²SCAN+rVV10 single point with independent-particle optics (20 atoms, 96 k-points, 48-point k-mesh for the optics, 90 bands, k·p interpolation between the k-points): 42 s on 4 vCPUs (Intel Xeon).", "r²SCAN+rVV10 single point with independent-particle optics (20 atoms, 96 k-points, 1 k-point for the optics, 29 empty bands): 35 s on 4 vCPUs (Intel Xeon).", "Together these used 8.6 vCPU-minutes."]}}